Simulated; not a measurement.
{"material": "amorphous SiO₂/largely crystalline HfO₂ with an oxide layer of 50% Po and 50% Ta", "family": "dipole layers between amorphous silica and largely crystalline hafnia", "design": {"dopant": "Po", "codopant": "Ta", "share": 50}, "added_cations_1e14_per_cm2": {"Po": 3.63, "Ta": 3.63}, "method": "Learned potentials made this structure. NEP89 quenched the two films, and PET-MAD relaxed them, and then, with every mass set to 25 u, melted the middle of the stack at 5000 K, held it at 3200 K for 4.5 ps, cooled it to 1400 K in 9 ps and then to 100 K, and relaxed it. r²SCAN at 500 eV (PAW, Γ point, dipole correction) then relaxed it for up to 12 steps, towards 0.12 eV/Å. Atoms tagged 0 stayed where the potentials put them, and those tagged 2 moved as one body. The undoped stacks' and crystalline oxides' values were calculated beforehand in the DFT code, with the same PAW files. A threshold shift is the vacuum step of a blank, which is the same stack with a layer of HfO₂, less this stack's.", "check_against_measurements": "This method missed its check: for six elements, differences between mean shifts were 0.32 V off, where 0.25 was allowed and predicting no change gives 0.44. That supports a large change's direction, and not its size. The other quantities are unchecked. No measured shift was compared for Po.", "limits": "There is no silicon channel, gate metal or fixed charge, and the layer was put at the interface by hand. The potentials have no explicit long-range electrostatics. PET-MAD's energies favour large dipoles more than r²SCAN's do, so it probably exaggerates differences between layers. The slab's free faces can set its gap. The melt's height is fixed by an assumed volume for each oxide, which the added thickness mostly repeats.", "note": "This is one small glass. Its step scatters from glass to glass by 0.6 to 1.2 V, depending on the layer, so only the mean of many is a prediction. A state's shares are as the DFT code divides it among the atoms, and another division would give other shares.", "zero_of_the_shifts": "The blank only adds HfO₂ to HfO₂, which should shift nothing, yet its vacuum step lies 0.26 ± 0.05 V from that of the stack with no layer, for an unknown cause. So the zero of these shifts is unsure by about that much, and those from the blank were mostly more negative than the measured ones.", "threshold_shift_of_all_cells_V": {"mean": -0.796, "standard_error": 0.076, "cells": 125, "mean_from_the_stack_with_no_layer": -0.512}, "r2SCAN": {"vacuum_step_hafnia_less_silica_eV": -1.378, "slab_gap_eV": 2.915, "highest_filled_state_shares": {"O": 0.94, "Si": 0.0, "Hf": 0.06, "Ta": 0.0, "Po": 0.0}, "lowest_empty_state_shares": {"O": 0.44, "Si": 0.01, "Hf": 0.02, "Ta": 0.2, "Po": 0.34}, "threshold_shift_V": -0.297, "largest_force_left_eV_per_angstrom": 1.053, "dopants": {"Po": {"effective_coordination_number": 3.91, "oxygen_bond_angstrom": 2.095, "share_of_its_oxygens_on_Si": 0.47, "share_of_its_oxygens_on_Hf": 0.33}, "Ta": {"effective_coordination_number": 5.12, "oxygen_bond_angstrom": 1.94, "share_of_its_oxygens_on_Si": 0.4, "share_of_its_oxygens_on_Hf": 0.55}}, "Si_O_Si_bridges": 39, "oxygens_on_one_Si": 19, "O_O_bonds": 0}, "structure_from_the_learned_potentials": {"cell_angstrom": [10.5, 10.5, 30.0], "elements": "O O O Si O O O Si Si Si O O O O Si O O O O O O O O O O Si Si O O O Si Si O Si O O Si O O O Si Si Si O Si O O Si O O O O O O O O Si O Si O O Si Si O Si O Si Si O Si O O O Hf O O Hf O O Hf O O O Hf O O Hf Hf Hf O O Hf Hf O O O Hf Hf O O O O O O O Hf O Hf Hf Hf O O O O O O O Hf O O Hf O O Hf O Hf O O O Hf Hf O Hf O O O O O O O O Hf Hf O O Ta Po O Po O O Po Po O O O O Ta O O O Ta O O O Ta O O O O", "tags": "10011101101011011000001010011010111000100000101001110010001011000011011122122111111212222111221121222212211112121222111122112111111121211222212111111111111111111111111111", "positions_angstrom": [[10.331, 6.038, 16.4], [8.244, 7.063, 5.273], [1.873, 1.411, 7.092], [0.085, 6.094, 12.53], [0.501, 4.033, 15.226], [2.273, 6.063, 10.221], [1.326, 9.439, 7.361], [7.89, 6.061, 11.119], [10.187, 2.824, 9.703], [7.905, 9.722, 8.568], [7.53, 9.005, 14.107], [9.821, 8.393, 6.551], [7.076, 7.315, 11.753], [2.061, 6.21, 21.07], [4.308, 3.884, 6.481], [1.136, 4.875, 12.158], [5.763, 3.441, 10.179], [9.495, 9.501, 8.898], [7.973, 9.884, 5.358], [5.726, 4.216, 5.758], [7.394, 2.097, 5.625], [3.8, 10.243, 7.586], [9.999, 1.883, 11.02], [7.485, 3.846, 7.675], [7.582, 5.984, 9.519], [7.238, 3.66, 6.062], [0.405, 1.994, 6.841], [1.1, 3.572, 9.847], [3.11, 8.554, 11.609], [1.698, 5.361, 7.828], [2.449, 10.012, 11.26], [2.68, 9.256, 8.209], [3.378, 3.841, 10.687], [0.017, 1.112, 12.395], [7.436, 4.654, 11.812], [7.784, 0.582, 7.688], [1.443, 4.853, 6.298], [3.001, 4.612, 5.787], [8.056, 5.399, 16.012], [8.394, 4.509, 5.283], [8.338, 4.94, 8.532], [3.43, 1.327, 7.482], [1.965, 6.646, 8.767], [0.536, 7.417, 8.824], [4.672, 0.345, 16.378], [4.382, 4.26, 8.085], [9.119, 4.023, 9.619], [0.031, 8.687, 7.954], [7.431, 8.528, 7.53], [2.325, 9.87, 9.665], [3.486, 0.694, 11.72], [1.693, 7.917, 15.454], [0.649, 3.451, 6.205], [0.347, 5.81, 5.494], [5.915, 10.033, 12.317], [4.195, 2.248, 6.394], [9.213, 5.822, 5.809], [9.158, 5.789, 7.436], [9.586, 5.056, 15.223], [9.852, 1.128, 5.961], [2.526, 5.838, 16.926], [1.944, 4.565, 10.773], [8.248, 0.815, 6.134], [3.086, 7.684, 8.149], [8.273, 8.459, 6.114], [10.147, 2.132, 8.237], [4.466, 3.958, 14.013], [4.318, 3.354, 9.448], [3.798, 1.894, 8.954], [6.115, 3.734, 11.736], [5.832, 9.857, 16.998], [0.972, 10.385, 11.851], [9.217, 0.985, 22.451], [5.294, 9.822, 23.152], [2.364, 7.425, 18.675], [4.02, 2.679, 24.35], [5.493, 6.142, 22.839], [0.582, 0.696, 18.941], [9.573, 7.87, 22.144], [2.322, 4.064, 20.519], [9.275, 0.342, 16.556], [7.836, 5.763, 19.115], [2.934, 9.605, 13.906], [2.913, 7.705, 24.096], [9.368, 9.446, 20.286], [1.125, 4.355, 22.656], [5.387, 2.609, 22.809], [7.847, 0.942, 23.987], [0.456, 6.351, 22.639], [1.022, 1.846, 16.403], [9.768, 5.952, 13.891], [5.69, 9.458, 19.447], [2.673, 4.358, 23.959], [3.474, 9.66, 24.544], [8.946, 3.7, 22.196], [7.274, 6.779, 21.743], [0.055, 2.553, 22.916], [2.143, 0.733, 20.224], [6.092, 8.091, 23.641], [6.942, 5.93, 24.337], [3.879, 4.262, 22.314], [6.408, 4.328, 22.432], [3.438, 2.335, 19.904], [8.807, 9.463, 23.95], [1.219, 8.3, 23.186], [7.475, 10.076, 15.685], [3.97, 4.692, 19.113], [5.257, 2.497, 18.902], [10.402, 2.513, 18.317], [8.068, 7.564, 23.511], [5.878, 9.263, 21.3], [9.216, 2.612, 24.469], [6.521, 3.596, 17.699], [1.542, 2.688, 24.521], [1.644, 6.114, 24.4], [1.197, 0.696, 22.981], [6.154, 0.82, 19.18], [8.74, 7.35, 20.326], [9.241, 0.661, 13.336], [9.494, 6.305, 11.356], [10.304, 9.792, 22.388], [3.947, 7.732, 22.438], [3.607, 9.873, 19.685], [7.985, 4.195, 20.471], [6.231, 10.499, 24.727], [7.509, 6.812, 17.445], [8.773, 3.701, 14.52], [8.994, 2.84, 19.587], [7.369, 8.32, 18.973], [2.856, 8.062, 20.622], [9.796, 1.996, 15.063], [9.15, 3.069, 16.871], [7.979, 4.256, 23.835], [4.634, 7.41, 19.648], [6.51, 0.881, 22.423], [9.794, 5.732, 20.898], [5.722, 3.98, 15.043], [6.741, 2.695, 24.317], [9.372, 5.988, 23.847], [3.897, 0.883, 22.473], [4.098, 5.97, 24.358], [9.547, 9.551, 18.26], [2.772, 1.078, 24.12], [1.458, 9.475, 20.978], [10.021, 7.512, 18.542], [4.01, 6.3, 18.236], [2.859, 7.629, 13.401], [3.202, 4.817, 14.562], [1.566, 10.076, 15.499], [0.796, 9.159, 17.299], [4.996, 4.559, 12.608], [7.758, 9.262, 12.013], [2.261, 3.737, 16.189], [7.476, 1.67, 15.4], [6.133, 2.242, 12.429], [4.512, 1.8, 17.023], [5.527, 6.591, 17.178], [1.007, 7.194, 17.219], [3.244, 10.07, 16.596], [0.773, 1.939, 13.568], [5.227, 0.317, 14.821], [4.86, 0.94, 12.995], [3.925, 2.432, 13.896], [1.193, 2.437, 21.033], [6.244, 3.19, 20.454], [7.27, 3.459, 16.017], [1.316, 3.887, 18.678], [8.338, 8.511, 16.715], [7.118, 9.743, 9.951], [0.961, 7.463, 12.719]]}, "structure_after_r2SCAN": {"cell_angstrom": [10.5, 10.5, 30.0], "elements": "O O O Si O O O Si Si Si O O O O Si O O O O O O O O O O Si Si O O O Si Si O Si O O Si O O O Si Si Si O Si O O Si O O O O O O O O Si O Si O O Si Si O Si O Si Si O Si O O O Hf O O Hf O O Hf O O O Hf O O Hf Hf Hf O O Hf Hf O O O Hf Hf O O O O O O O Hf O Hf Hf Hf O O O O O O O Hf O O Hf O O Hf O Hf O O O Hf Hf O Hf O O O O O O O O Hf Hf O O Ta Po O Po O O Po Po O O O O Ta O O O Ta O O O Ta O O O O", "tags": "10011101101011011000001010011010111000100000101001110010001011000011011122122111111212222111221121222212211112121222111122112111111121211222212111111111111111111111111111", "positions_angstrom": [[10.422, 5.795, 16.547], [8.244, 7.063, 5.273], [1.873, 1.411, 7.092], [0.209, 6.082, 12.598], [0.749, 3.907, 15.186], [2.272, 6.05, 10.216], [1.326, 9.439, 7.361], [7.971, 6.002, 11.174], [10.186, 2.806, 9.692], [7.905, 9.722, 8.568], [7.746, 9.112, 14.173], [9.821, 8.393, 6.551], [7.191, 7.251, 11.871], [2.19, 5.807, 20.976], [4.308, 3.884, 6.481], [1.282, 4.889, 12.225], [5.797, 3.405, 10.152], [9.495, 9.501, 8.898], [7.973, 9.884, 5.358], [5.726, 4.216, 5.758], [7.394, 2.097, 5.625], [3.8, 10.243, 7.586], [9.998, 1.737, 10.904], [7.485, 3.846, 7.675], [7.647, 5.99, 9.57], [7.238, 3.66, 6.062], [0.405, 1.994, 6.841], [1.087, 3.558, 9.919], [3.25, 8.47, 11.494], [1.698, 5.361, 7.828], [2.585, 9.94, 11.226], [2.68, 9.256, 8.209], [3.412, 3.84, 10.672], [0.172, 1.063, 12.25], [7.498, 4.575, 11.809], [7.784, 0.582, 7.688], [1.443, 4.853, 6.298], [3.001, 4.612, 5.787], [8.174, 5.237, 15.91], [8.394, 4.509, 5.283], [8.338, 4.94, 8.532], [3.43, 1.327, 7.482], [1.965, 6.646, 8.767], [0.536, 7.417, 8.824], [4.751, 0.174, 16.376], [4.382, 4.26, 8.085], [9.122, 4.008, 9.613], [0.031, 8.687, 7.954], [7.431, 8.528, 7.53], [2.346, 9.888, 9.647], [3.61, 0.61, 11.713], [1.939, 7.608, 15.451], [0.649, 3.451, 6.205], [0.347, 5.81, 5.494], [5.955, 9.881, 12.352], [4.195, 2.248, 6.394], [9.213, 5.822, 5.809], [9.158, 5.789, 7.436], [9.787, 4.908, 15.247], [9.852, 1.128, 5.961], [2.596, 5.475, 17.056], [1.98, 4.551, 10.788], [8.248, 0.815, 6.134], [3.086, 7.684, 8.149], [8.273, 8.459, 6.114], [10.147, 2.132, 8.237], [4.586, 3.852, 13.998], [4.341, 3.344, 9.437], [3.798, 1.894, 8.954], [6.173, 3.662, 11.706], [5.942, 9.704, 16.982], [1.124, 10.301, 11.842], [9.327, 0.579, 22.453], [5.404, 9.416, 23.154], [2.62, 7.236, 18.596], [4.13, 2.273, 24.352], [5.603, 5.737, 22.842], [0.839, 0.276, 18.983], [9.703, 7.452, 22.163], [2.491, 3.646, 20.46], [9.3, 0.368, 17.168], [8.094, 5.521, 18.993], [3.12, 9.396, 13.878], [3.023, 7.299, 24.098], [9.495, 9.147, 20.45], [1.235, 3.949, 22.659], [5.497, 2.203, 22.811], [7.957, 0.537, 23.99], [0.566, 5.946, 22.641], [1.161, 1.493, 16.116], [10.022, 5.973, 14.032], [5.842, 9.154, 19.483], [2.783, 3.952, 23.961], [3.584, 9.254, 24.547], [9.076, 3.303, 22.179], [7.404, 6.394, 21.725], [0.165, 2.148, 22.918], [2.355, 0.366, 20.313], [6.202, 7.685, 23.643], [7.052, 5.524, 24.339], [3.989, 3.856, 22.316], [6.517, 3.922, 22.434], [3.702, 1.99, 20.03], [8.917, 9.058, 23.952], [1.329, 7.894, 23.189], [7.683, 9.993, 15.876], [4.13, 4.317, 19.004], [5.445, 2.269, 18.909], [10.512, 1.947, 18.017], [8.178, 7.158, 23.513], [6.035, 8.865, 21.306], [9.326, 2.206, 24.471], [6.678, 3.24, 17.524], [1.652, 2.282, 24.524], [1.753, 5.708, 24.402], [1.307, 0.29, 22.983], [6.224, 0.539, 19.271], [8.859, 7.035, 20.344], [9.512, 0.547, 13.299], [9.571, 6.223, 11.454], [10.414, 9.387, 22.39], [4.057, 7.326, 22.44], [3.784, 9.496, 19.711], [8.385, 3.896, 20.343], [6.341, 10.094, 24.729], [7.71, 6.62, 17.392], [9.015, 3.66, 14.32], [9.325, 2.51, 19.438], [7.587, 8.092, 18.963], [2.996, 7.676, 20.629], [10.016, 2.0, 14.786], [9.384, 3.035, 16.665], [8.089, 3.85, 23.837], [4.808, 6.998, 19.712], [6.62, 0.475, 22.425], [9.927, 5.36, 20.854], [5.924, 3.726, 14.91], [6.851, 2.289, 24.32], [9.482, 5.582, 23.849], [4.007, 0.477, 22.476], [4.208, 5.565, 24.36], [9.73, 9.318, 18.434], [2.882, 0.673, 24.122], [1.634, 9.099, 21.005], [10.319, 7.308, 18.672], [4.204, 5.996, 18.24], [3.028, 7.504, 13.276], [3.454, 4.757, 14.708], [1.68, 9.772, 15.446], [0.84, 8.916, 17.159], [5.055, 4.483, 12.579], [7.8, 9.218, 12.048], [2.43, 3.519, 16.2], [7.835, 1.507, 15.238], [6.224, 2.16, 12.389], [4.54, 1.591, 17.091], [5.706, 6.37, 17.18], [1.183, 6.972, 17.226], [3.332, 9.863, 16.531], [0.898, 2.088, 13.264], [5.315, 0.311, 14.842], [4.964, 0.861, 13.006], [3.952, 2.358, 13.841], [1.403, 2.066, 21.067], [6.58, 3.103, 20.236], [7.488, 3.3, 15.901], [1.563, 3.211, 18.46], [8.578, 8.34, 16.718], [7.174, 9.715, 9.986], [1.072, 7.475, 12.693]]}, "run_times": ["melt and quench of 2 cells with the learned potential PET-MAD, 64 runs (170 atoms): 2,126 to 9,686 s each on 4 vCPUs (AMD EPYC, Intel Xeon).", "r²SCAN relaxation, 126 runs (170 atoms): 477 to 2,727 s each on 16 vCPUs (AMD EPYC, Intel Xeon).", "HSE06 single point, 4 runs (170 atoms): 732 to 1,342 s each on 16 vCPUs (AMD EPYC, Intel Xeon)."]}